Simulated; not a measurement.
{"formula": "Nb2Rh2InSb", "space_group": "I-42d", "property": "second-order optical susceptibility", "method": {"name": "r²SCAN perturbation theory to third order, for the electrons at low frequency with the ions held", "program": "The DFT code, with our own scripts for the figures over directions", "known_error": "The error of these figures isn't known, since our tests against measurement counted no such run."}, "notes": ["The response has local fields but no excitons, and keeps r²SCAN's own gap, which is about 0.5 eV on its k-mesh, though a mesh can miss the band edges.", "A direction in square brackets is a lattice vector's.", "The values leave out spin–orbit coupling.", "The remaining notes are on the crystal's structure and ground state.", "In an intermetallic compound, boride, carbide or silicide of a transition metal, the gap in r²SCAN can be too wide as well as too narrow."], "caution": "Some of these results are doubtful; see the notes after them.", "values": {"powder_d_pm_per_V": null, "largest_d_with_pump_and_harmonic_polarised_alike_pm_per_V": null}, "structure": {"cell": {"a": 6.16, "c": 12.345}, "sites": [["Nb", "8c", 0, 0, 0.2467], ["Rh", "8d", 0.2591, 0.25, 0.125], ["In", "4a", 0, 0, 0], ["Sb", "4b", 0, 0, 0.5]], "relaxed_in": "r²SCAN", "starting_structure": "a calculated one from the Open Quantum Materials Database"}, "ground_state": {"method": "r²SCAN", "program": "dft", "energy_above_hull_meV_per_atom": 0, "magnetic_order": "none"}, "notes_on_the_results": {"notes": ["This run failed a check, so its figures are only in these notes, as calculated, and aren't given as values. In r²SCAN the least direct gap is only 0.48 eV, under our limit of 0.7 eV, below which a response of third order depends strongly on the gap, and may not be converged.", "d = χ⁽²⁾/2 in pm/V, with x, y and z along a, b and c: d₁₄ = −261, and symmetry gives the rest.", "Kurtz and Perry's root mean square over orientations, as for a powder, is 220 pm/V. With the pump and its harmonic polarised alike, d reaches 301 pm/V, along [221].", "The electrons' refractive index at low frequency is 4.778 for light polarised across c and 4.720 along it. Miller's ratio, the powder's d over the cube of the mean susceptibility of 21.6, is 0.022 pm/V. The run bounds its own numerical error at 0.97 pm/V in an entry of d."]}, "run_times": {"this_property": ["r²SCAN DFPT Raman tensors and χ⁽²⁾ with their ground state (12 atoms, 4×4×4 k-mesh, 7×7×7 k-mesh for the density and further k-points of its own for the field's response): 6.5 min on 16 vCPUs (AMD EPYC)."]}}